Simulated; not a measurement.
{"formula": "FeGaO3", "space_group": "Pna2_1", "property": "effective masses", "method": {"name": "r²SCAN+U without spin–orbit coupling or phonons, as the bare bands' conductivity masses, averaged over each edge's carriers at 300 K", "program": "The DFT code and BoltzTraP2 26.3.1"}, "notes": ["A carrier's mass is the harmonic mean over directions.", "The distance to the next band is the least at one k-point, among the states within 0.1 eV of the edge.", "A density-of-states mass is that of one band with both spins which would hold as many carriers.", "The moments are held in their order, which a real crystal may have lost at 300 K. Another order, even of nearly the same energy, can halve or double a heavy mass.", "These masses can depend strongly on the U, and with the same U two codes differed by a quarter in one of our tests. Real carriers in such a crystal may hop as small polarons, which are left out.", "Coordinates of k are in the reciprocal axes of the conventional cell.", "The remaining notes are on the crystal's structure and ground state.", "In our tests on oxides, the gap in r²SCAN with a U missed measured ones by 0.5 eV on average, and was about as often too wide as too narrow.", "r²SCAN+U can choose the wrong magnetic order, or give one to a crystal that really has none."], "caution": "Some of these results are doubtful; see the notes after them.", "structure": {"cell": {"a": 5.088, "b": 8.731, "c": 9.418}, "sites": [["Fe", "4a", 0.1717, 0.0318, 0], ["Fe", "4a", 0.1859, 0.3476, 0.2134], ["Ga", "4a", 0.1733, 0.3472, 0.7957], ["Ga", "4a", 0.1835, 0.6612, 0.9887], ["O", "4a", 0.0124, 0.1693, 0.8563], ["O", "4a", 0.0143, 0.4885, 0.3647], ["O", "4a", 0.0184, 0.8219, 0.872], ["O", "4a", 0.1544, 0.3376, 0.5986], ["O", "4a", 0.159, 0.6685, 0.6239], ["O", "4a", 0.1591, 0.0004, 0.5948]], "relaxed_in": "r²SCAN+U (U = 2.5 eV on Fe)", "starting_structure": "a calculated one from the Materials Project"}, "values": {"electron_mass_mₑ": 11, "electron_masses_by_direction_mₑ": {"along a": 5.4, "along c": 19, "along b": 31}, "electron_density_of_states_mass_mₑ": 7.7, "effective_density_of_conduction_states_at_300_K_per_cm3": 5.4e+20, "conduction_bottom_at": "near k = (0.4, 0, 0)", "distance_to_the_next_conduction_band_of_its_spin_eV": 0.0, "distance_to_the_conduction_bottom_of_the_other_spin_eV": 0.18, "hole_mass_mₑ": 4.8, "hole_masses_by_direction_mₑ": {"along c": 3.6, "along b": 5.1, "along a": 6.9}, "hole_density_of_states_mass_mₑ": 2.6, "effective_density_of_valence_states_at_300_K_per_cm3": 1.1e+20, "valence_top_at": "Γ", "distance_to_the_next_valence_band_of_its_spin_eV": 0.04, "distance_to_the_valence_top_of_the_other_spin_eV": 0.22}, "ground_state": {"method": "r²SCAN+U", "program": "dft", "energy_above_hull_meV_per_atom": 10, "magnetic_order": "ferrimagnetic"}, "notes_on_the_results": {"notes": ["The remaining notes are on the crystal's structure and ground state.", "Its opposed Fe moments are equal, as in an antiferromagnet, and it counts as ferrimagnetic only because no symmetry relates their sites."], "on_the_method": {"known_error": "We have no test on magnets or on bands as narrow as its electrons' and holes', whose masses depend strongly on the functional and the U, and whose real carriers often hop as small polarons."}}, "run_times": {"this_property": ["r²SCAN+U single point with band energies, 8 runs (40 atoms, 90 k-points, spin-polarised): from 48 s (bands at 1 k-point) to 4.4 min (bands at 160 k-points) on 16 vCPUs (AMD EPYC), summing to 26 min.", "BoltzTraP2, band interpolation and Boltzmann transport (40 atoms, 33 bands, 317 irreducible k-points): 11 s on 4 vCPUs (AMD EPYC).", "Together these used 6.8 vCPU-hours."]}}